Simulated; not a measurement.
{"formula": "Zr5Sb3N", "space_group": "P6_3/mcm", "property": "Bader charges", "method": {"name": "r²SCAN, with Bader's analysis of the density", "program": "our DFT code", "known_error": "In our tests on over 100 crystals, our DFT code's and VASP's mean charges of an element differed by 0.01 e in the median, and by about 0.3 e at most, in perchlorates, where our DFT code's match a calculation with all the electrons."}, "notes": ["Sites are numbered by element in the order of the structure's list, and are given only where an element's atoms differ by 0.05 e or more.", "A Bader charge is not an oxidation state: in a salt it's usually smaller, and in an alloy it also counts how the atoms share the space.", "Our own script averages the atoms' charges, and gives any maximum of the density on a bond between two like atoms of a non-metal or metalloid to those atoms.", "Electrons between the atoms, as in an electride, count as an atom's unless the density has a maximum there.", "The values leave out spin–orbit coupling."], "values": {"mean_charges_e": {"Zr": 1.32, "Sb": -1.58, "N": -1.84}, "charges_of_unlike_sites_e": {"Zr1": 1.06, "Zr2": 1.49}, "mean_basin_volumes_Å3": {"Zr": 15.5, "Sb": 29.1, "N": 12.6}}, "structure": {"cell": {"a": 8.368, "c": 5.848}, "sites": [["Zr", "4d", "1/3", "2/3", 0], ["Zr", "6g", 0.2192, 0, 0.25], ["Sb", "6g", 0.5966, 0, 0.25], ["N", "2b", 0, 0, 0]], "relaxed_in": "r²SCAN", "starting_structure": "a calculated one from the Alexandria database"}, "ground_state": {"method": "r²SCAN", "program": "our DFT code", "energy_above_hull_meV_per_atom": 30, "magnetic_order": "none"}, "run_times": {"this_property": ["Our DFT code, r²SCAN single point with Bader charges (18 atoms, 324 k-points): 18 s on 16 vCPUs (AMD EPYC)."]}}